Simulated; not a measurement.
{"property": "formation energy and charge levels of a defect in a 2D semiconductor or insulator", "host": "monolayer WSe₂ (2H) under 4% biaxial tension", "formula": "WSe2", "defect": "the atoms of CH on a site of Se", "symbol": "CH_Se", "series": ["Groups on a site of Se, in monolayer WSe₂ under 4% biaxial tension, with what is put in changing", "CH_Se in monolayer WSe₂, with the biaxial strain changing"], "method": "Plane-wave PAW DFT in our DFT code, on a free-standing monolayer that repeats only in its plane, with no symmetry and no vibrations. r²SCAN+rVV10 made 70 rough relaxations in a cell of 48 sites at one k-point, from different sites, remade bonds, random moves and net spins, and from the lowest neutral shapes among 120 relaxations in a learned potential. The search had no starts from the learned potential PET-MAD. In 3,051 other cases its starts gave a neutral form over 0.1 eV (4% of a typical gap) below the other first starts' in 1.0%, and such a form of another defect in 2.4%. That test covered only neutral states. r²SCAN+rVV10 relaxed the lowest few at each charge in the main cell of 108 sites at Γ, and HSE06, which has no dispersion here, relaxed the lowest few of those, and each charge's shape at the next. r²SCAN+rVV10 also tried HSE06's lowest. rev-vdW-DF2 relaxed only r²SCAN+rVV10's lowest, or failing that HSE06's. Each of these three functionals has its own lattice, which is strained and held. Forces were brought under 0.025 eV/Å. The charges from −2 to +2 were tried. The screened hybrid is a single point on HSE06's structure. It is r²SCAN with a share of exact exchange that follows the sheet's calculated screening, from 6% at short range to 100% at long range. Spin–orbit coupling is only in the values that name it, which are single points with any moment along the normal. Each listed charge's lowest state in the main cell was tested by our DFT code's search for lower electronic states. A charged cell is corrected to a lone defect by our own form of the dielectric-slab correction (after Komsa and others, Phys. Rev. X 4, 031044), with r²SCAN+rVV10's static polarisabilities and the far atoms' potentials.", "lab_check_and_known_error": "This kind missed its lab check for levels, sites and ionisation energies, and passed it for the type of doping. The levels were measured by tunnelling in Mo and W dichalcogenides on substrates, while these sheets are free, and are themselves uncertain by 0.1 to 0.35 eV. With spin–orbit shifts added, HSE06's one-electron levels missed 21 measured depths by 0.30 eV on average (14% of the gap, against a mark of 10%), mostly by being shallower, and ordered 87% of clearly different pairs rightly. Its charge transition levels missed 12 by 0.29 eV (15%), the screened hybrid's by 0.27 (14%), and both ordered only 55% rightly. HSE06 had the measured type of doping in 24 of 26 cases, and the site, shape or spin in 10 of 14, some of them measured on thicker crystals, and two hosts' ionisation energies missed by 3% on average. Before doubtful measurements were set aside those were 25 of 29, 10 of 15 and, for three hosts, 6%. No formation energy was checked against a measurement. In r²SCAN+rVV10, and mostly in Mo and W dichalcogenides, a cell about twice as large moved formation energies and levels by 0.02 eV on average (under 1% of the mean energy or gap), though a shallow carrier's can move by 0.2. In that functional VASP repeated 49 formation energies to 0.02 eV on average (0.7% of their mean size), and 99 levels to under 0.01 eV (0.3% of the gap). In 59 cases from across this kind, a search with three times the starts found an HSE06 state that was over 0.1 eV lower (4% of a typical gap) at 10 of 195 charges, by up to 0.85 eV, though at none in a Mo or W dichalcogenide.", "definitions": "A defect counts as named while its guests stay near their sites and no other atom leaves its own by most of a bond. Other defects of the same atoms, such as swaps, weren't searched in full. Charge transition levels are thermodynamic, between the lowest shapes and spins found at each charge, and include the weakly screened energy of charging a sheet in vacuum. Of the band gaps, only the screened hybrid's and G₀W₀'s have that energy too, so a level just beyond another method's edge (a negative depth) can be inside a free sheet's gap. The screened hybrid's depths can be a few tenths of an eV too large, as its gap is mostly wider than G₀W₀'s and lacks spin–orbit coupling. A substrate or a dielectric would narrow the gap, and make donors and acceptors shallower. A carrier spreads over the cell if its mean weight on the outer half of the atoms is over 60% of that on all. A charge that is only such a carrier isn't counted, and a method that doesn't hold a charge has no value for its levels. A defect that is positive at mid-gap acts as a donor, and one that is negative as an acceptor, while a neutral one may still be a deep trap. There two charges are given where a level lies within 0.1 eV, and a neutral defect's spread carrier counts as given up. The screening length is 2π times the in-plane polarisability. One-electron levels are Kohn–Sham eigenvalues above that method's valence band, aligned by the far atoms with no charge correction. They're among the ten bands on either side of the last filled one, less those that spread over the cell. Without spin or spin–orbit coupling each holds two electrons. HSE06's solid reservoirs have r²SCAN+rVV10's cells, which are scaled to its own minimum unless they hold layers, chains or molecules. In a limit that is rich in one of the host's elements, the monolayer sets the other's, and no further compound is considered. A method in which the monolayer is unstable against its elements has no such limits. Heights count from the bent sheet, and nearest atoms are in Å from the defect's middle, with z along the normal. Moments are Hirshfeld's. A small v is a vacancy.", "notes": ["At the charge +2, r²SCAN+rVV10 didn't hold a further hole at the defect.", "In r²SCAN+rVV10 the level to the charge +1 lies well inside the valence band, and isn't listed.", "At the charge -2, r²SCAN+rVV10 didn't hold a further electron at the defect."], "host_values": {"lattice_constants_Å": {"HSE06": [3.419], "r²SCAN+rVV10": [3.431], "rev-vdW-DF2": [3.437]}, "bonds_in_HSE06_Å": {"W–Se": [2.55]}, "band_gap_eV": {"HSE06": 1.49, "screened hybrid": 1.95, "r²SCAN+rVV10": 1.12, "rev-vdW-DF2": 1.09, "r²SCAN+rVV10 with spin–orbit coupling": 0.96}, "valence_band_from_the_vacuum_eV": {"HSE06": -5.59, "screened hybrid": -5.85, "r²SCAN+rVV10": -5.4, "rev-vdW-DF2": -5.42, "r²SCAN+rVV10 with spin–orbit coupling": -5.26}, "static_screening_length_in_r²SCAN+rVV10_Å": 47.7, "formation_energy_eV_per_formula_unit": {"HSE06": -1.8, "r²SCAN+rVV10": -1.48, "rev-vdW-DF2": -1.35}}, "formation_energy_when_neutral_eV": {"caution": "Some of these results are doubtful; see the notes after them.", "from graphite, H₂ gas and solid Se (P3_121)": {"HSE06": 2.62, "r²SCAN+rVV10": 2.36, "rev-vdW-DF2": 2.27}, "on the two limits": "They are lower bounds, since a guest's own compounds with the host's elements may form first, which can raise them by several eV.", "W-rich, with C from graphite and H from H₂ gas": {"HSE06": 1.72, "r²SCAN+rVV10": 1.62, "rev-vdW-DF2": 1.59}, "Se-rich, with C from graphite and H from H₂ gas": {"HSE06": 2.62, "r²SCAN+rVV10": 2.36, "rev-vdW-DF2": 2.27}, "notes_on_the_results": {"caution": ["In r²SCAN+rVV10 and rev-vdW-DF2 a carrier spreads over the cell, unlike in HSE06."]}}, "charge_with_the_Fermi_level_at_mid_gap": {"HSE06": "-1", "screened hybrid": "-1", "r²SCAN+rVV10": "-1", "rev-vdW-DF2": "-1"}, "charges_stable_within_the_gap": {"HSE06": [0, -1], "screened hybrid": [0, -1]}, "charge_transition_levels": [{"transition": "(0/-1)", "caution": "Some of these results are doubtful; see the notes after them.", "from_the_vacuum_eV": {"HSE06": -5.11, "screened hybrid": -5.09, "r²SCAN+rVV10": -4.98, "rev-vdW-DF2": -5.0, "r²SCAN+rVV10 with spin–orbit coupling": -4.89}, "above_the_valence_band_eV": {"HSE06": 0.48, "screened hybrid": 0.76, "r²SCAN+rVV10": 0.43, "rev-vdW-DF2": 0.42, "r²SCAN+rVV10 with spin–orbit coupling": 0.37}, "below_the_conduction_band_eV": {"HSE06": 1.01, "screened hybrid": 1.19, "r²SCAN+rVV10": 0.69, "rev-vdW-DF2": 0.67, "r²SCAN+rVV10 with spin–orbit coupling": 0.59}, "notes_on_the_results": {"caution": ["In r²SCAN+rVV10, rev-vdW-DF2 and r²SCAN+rVV10 with spin–orbit coupling a carrier spreads over the cell, unlike in HSE06."]}}], "agreement_of_the_methods": "HSE06, r²SCAN+rVV10 and rev-vdW-DF2 agree on the sign of the formation energy from the elements, and span 0.35 eV, or 13% of the largest. HSE06, screened hybrid, r²SCAN+rVV10 and rev-vdW-DF2 agree on its charge at mid-gap. From the vacuum, the 4 functionals' (0/-1) levels span 0.13 eV, or 9% of HSE06's gap.", "states": [{"charge": 0, "method": "HSE06", "net_spin_μB": 1, "structure": "One C lies 0.60 Å inwards from a site of Se, with 1 H at 1.09 Å and 3 W at 2.14 Å. One H lies 0.49 Å outwards from a site of Se, with 1 C at 1.09 Å.", "largest_moments_μB": ["W 0.10", "W 0.09", "W 0.09"], "Bader_charges_e": ["C -1.05", "H +0.05"], "one_electron_levels_in_the_gap_eV": {"HSE06": ["0.25: down, empty, 65% on W, 33% on Se"], "r²SCAN+rVV10 with spin–orbit coupling": []}, "nearest_atoms": ["C 0.01 0.00 0.96", "H -0.01 0.00 2.05", "W 1.61 0.93 -0.09", "W 0.01 -1.86 -0.09", "W -1.60 0.93 -0.10", "Se 0.01 0.00 -1.84", "Se 1.67 -2.89 1.56", "Se 3.34 0.00 1.56", "Se 1.67 2.89 1.56", "Se -1.66 -2.89 1.56", "Se -1.66 2.89 1.56", "Se -3.33 0.00 1.56"]}, {"charge": -1, "method": "HSE06", "net_spin_μB": 0, "structure": "One C lies 0.58 Å inwards from a site of Se, with 1 H at 1.09 Å and 3 W at 2.14 Å. One H lies 0.50 Å outwards from a site of Se, with 1 C at 1.09 Å.", "Bader_charges_e": ["C -1.03", "H +0.03"], "one_electron_levels_in_the_gap_eV": {"HSE06": [], "r²SCAN+rVV10 with spin–orbit coupling": []}, "charge_correction_eV": 0.69, "nearest_atoms": ["C 0.00 0.00 0.97", "H 0.00 0.00 2.06", "W 0.00 -1.86 -0.10", "W -1.61 0.93 -0.10", "W 1.61 0.93 -0.10", "Se 0.00 0.00 -1.84", "Se -1.67 2.88 1.56", "Se 1.66 -2.88 1.56", "Se 3.33 0.00 1.56", "Se 1.67 2.88 1.56", "Se -1.66 -2.88 1.56", "Se -3.33 0.00 1.56"]}], "lowest_neutral_shapes_of_the_search": [{"method": "r²SCAN+rVV10, roughly, in the small cell", "above_the_lowest_eV": 0.0, "net_spin_μB": 1, "structure": "One C lies 0.60 Å inwards from a site of Se, with 1 H at 1.09 Å and 3 W at 2.14 Å. One H lies 0.49 Å outwards from a site of Se, with 1 C at 1.09 Å."}, {"method": "r²SCAN+rVV10, roughly, in the small cell", "above_the_lowest_eV": 1.46, "net_spin_μB": 1, "structure": "One C lies 0.72 Å inwards and 0.05 Å sideways from a site of Se, with 3 W at 2.06 Å. One H lies 0.09 Å from the sheet's middle plane, in a hollow, with 3 W at 1.93 (×2) and 1.95 Å."}, {"method": "r²SCAN+rVV10, roughly, in the small cell", "above_the_lowest_eV": 2.18, "net_spin_μB": 1, "structure": "One C lies 0.72 Å inwards and 0.05 Å sideways from a site of Se, with 3 W at 2.01 and 2.06 (×2) Å. One H lies 1.32 Å beyond the sheet's outer plane of atoms, in line with a site of Se along the normal, with 1 Se at 1.49 Å."}, {"method": "r²SCAN+rVV10, roughly, in the small cell", "above_the_lowest_eV": 2.28, "net_spin_μB": 1, "structure": "One C lies 1.30 Å inwards and 1.14 Å sideways from a site of Se, with 2 W at 1.96 Å and 1 Se at 2.13 Å. From it, that site's other neighbours are 1 W at 3.33 Å. One H lies 0.39 Å inwards and 1.03 Å sideways from a site of Se, with 1 W at 1.68 Å."}], "run_times": ["r²SCAN+rVV10 single point in our DFT code (48 atoms): 34 s on 4 vCPUs (Intel Xeon).", "r²SCAN+rVV10 rough relaxations of the search, up to eight in turn, in our DFT code, 14 runs (49 atoms): 73 to 2,198 s each on 4 vCPUs (AMD EPYC 9755, AMD EPYC 9845).", "relaxations with a learned potential, and not DFT (49 atoms): 3 s on one shared H100.", "r²SCAN+rVV10 single point in our DFT code, 4 runs (108 to 109 atoms): 101 to 268 s each on 16 vCPUs (AMD EPYC 9755, Intel Xeon).", "r²SCAN+rVV10 relaxation in our DFT code, 7 runs (109 atoms): 139 to 433 s each on 16 vCPUs (AMD EPYC 9755, Intel Xeon 6975P-C).", "HSE06 single point in our DFT code (108 atoms): 774 s on 16 vCPUs (Intel Xeon).", "HSE06 relaxation in our DFT code, 2 runs (109 atoms): 16 to 24 s each on one H100.", "HSE06 search for a lower electronic state in our DFT code, 2 runs (109 atoms): 70 to 81 s each on one H100.", "r²SCAN+rVV10 search for a lower electronic state in our DFT code, 2 runs (109 atoms): 672 to 1,265 s each on 16 vCPUs (AMD EPYC 9755, Intel Xeon 6975P-C).", "screened hybrid single point in our DFT code (108 atoms): 39 s on one H100.", "screened hybrid single point with a search for a lower electronic state in our DFT code, 2 runs (109 atoms): 64 to 171 s each on one H100.", "rev-vdW-DF2 single point in our DFT code (108 atoms): 129 s on 16 vCPUs (Intel Xeon).", "rev-vdW-DF2 relaxation with a search for a lower electronic state in our DFT code, 2 runs (109 atoms): 157 to 676 s each on 16 vCPUs (AMD EPYC 9755, Intel Xeon 6975P-C).", "r²SCAN+rVV10 spin–orbit single point in our DFT code (108 atoms): 14 s on one H100.", "r²SCAN+rVV10 spin–orbit single point with a search for a lower electronic state in our DFT code, 2 runs (109 atoms): 34 to 68 s each on one H100."]}